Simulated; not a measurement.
{"formula": "Fe2Pd3Pt", "space_group": "Cmcm", "property": "orbital make-up of the electronic states", "method": {"name": "r²SCAN, with Löwdin's projections of the states", "program": "our DFT code", "known_error": "In our tests on 61 crystals, our DFT code and VASP agreed within 0.05 eV on a centre and 1 point on a share nine times in ten, but another choice of orbitals often changes a share by 10 to 60% of itself, and typically moves a centre by 0.1 eV, or by 0.3 for an early metal's d and 0.7 for a metal's p."}, "notes": ["Our DFT code projects the states on free atoms' orbitals, made orthogonal by Löwdin's method, and our own script averages over energy, so counts and shares are approximate.", "A shell's centre is the mean energy of the middle 80% of its filled states, over all its element's atoms, and its marks are the means around their 10% and 90% points. Its count includes its share of the bonds, so a formally empty shell has one too.", "Energies are from the Fermi level, and states are counted down to −12 eV. A shell may have gaps between its marks, so its centre is a mean and needn't be a level. Weight in a distant band can pull a mark far out, and the centre too.", "Densities of states are of both spins, and are converged to about 5%, except beside narrow peaks and in dips. Those at the Fermi level are averaged over about 0.1 eV, so beside a steep edge they take in its tail.", "The rest of the states lies in shells that aren't named, such as most elements' outer s, or in no orbital, as between the atoms. Most metals' empty p shells aren't projected on, so their neighbours' counts and shares take in part of that weight.", "These states are calculated without spin–orbit coupling, which would split Pt 5d.", "The remaining notes are on the crystal's structure and ground state.", "r²SCAN puts the magnetic metals Cr, Fe and Co too low in energy beside many of their compounds, so one that has been made can seem unstable, most of all where that element is among its competing phases.", "r²SCAN can give a metal moments that are too large, or that the real one lacks, and can choose the wrong order."], "structure": {"cell": {"a": 2.794, "b": 13.726, "c": 8.926}, "sites": [["Fe", "4a", 0, 0, 0], ["Fe", "4c", 0, 0.2062, 0.25], ["Pd", "4c", 0, 0.8657, 0.25], ["Pd", "8f", 0, 0.3362, 0.5088], ["Pt", "4c", 0, 0.5411, 0.25]], "relaxed_in": "r²SCAN", "starting_structure": "a calculated one from the Alexandria database"}, "values": {"filled_shells": {"Fe 3d": {"electrons_per_atom": 6.4, "centre_eV": -3.72, "lower_mark_eV": -5.5, "upper_mark_eV": -1.1}, "Pd 4d": {"electrons_per_atom": 9.3, "centre_eV": -3.01, "lower_mark_eV": -5.2, "upper_mark_eV": -1.0}, "Pt 5d": {"electrons_per_atom": 9.1, "centre_eV": -3.54, "lower_mark_eV": -5.7, "upper_mark_eV": -1.1}}, "states_at_the_fermi_level_per_eV_per_atom": 0.49, "mean_states_per_eV_per_atom_in_ranges_from_the_fermi_level": {"−1.5 to 0 eV": 1.08, "−0.3 to 0 eV": 0.51, "0 to 0.3 eV": 0.55, "0 to 1.5 eV": 0.89}, "shares_at_the_fermi_level_percent": {"Fe 3d": 41, "Pd 4d": 28, "Pt 5d": 8, "the rest": 23}, "states_at_the_fermi_level_per_eV_per_atom_of_its_element": {"Fe 3d": 0.6, "Pd 4d": 0.27, "Pt 5d": 0.23}}, "ground_state": {"method": "r²SCAN", "program": "our DFT code", "energy_above_hull_meV_per_atom": 16, "magnetic_order": "ferromagnetic"}, "notes_on_the_results": {"notes": ["Within 1.5 eV of the Fermi level the density of states, per eV and atom and averaged over about 0.1 eV, is highest (1.60) at −0.90 eV. Within 1.5 eV of the Fermi level it is lowest (0.49) at the Fermi level.", "The remaining notes are on the crystal's structure and ground state.", "The search of magnetic orders also led to another form, with space group Cmc2_1 and 14.27 Å³ per atom, which is 20 meV per atom lower, and which the energy above the hull doesn't count."]}, "run_times": {"this_property": ["Our DFT code, r²SCAN single point with density of states (12 atoms, 676 k-points, 4,608-point k-mesh for the density of states, spin-polarised): 3.7 min on 16 vCPUs (AMD EPYC)."]}}